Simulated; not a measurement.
{"formula": "BiGaSe3", "space_group": "P2_1/m", "property": "electric field gradients and quadrupole couplings", "method": {"name": "r²SCAN+rVV10", "program": "dft", "known_error": "In our tests on 74 crystals, 83 quadrupole couplings of various elements lay typically 10% from the measured ones, and within 25% four times in five, though small ones can be far off."}, "notes": ["The gradients are for atoms at rest. Vzz is the tensor's principal value of largest size. A coupling is the size of eQVzz/h, for the isotope's tabulated quadrupole moment Q (Stone, IAEA, INDC(NDS)-0833, 2021, and for Bi arXiv:2503.19488). A site's number counts its element's sites in the structure's order. The gradients are calculated with harder PAW data than usual, which can change the gradients at elements other than Bi by about a tenth.", "Spin–orbit coupling is left out, which can move the gradients at and beside Bi. In our tests it moved some heavy elements' by next to nothing, and Bi's in Bi₂Se₃ by over half.", "The remaining notes are on the crystal's structure and ground state.", "The ground state's two gaps alone don't show whether spin–orbit coupling has inverted the bands.", "Without spin–orbit coupling, the gap in r²SCAN+rVV10 of a compound of Pb, Bi or Po can be far wider than the real one, as it is in PbTe and Bi₂Te₃.", "With spin–orbit coupling a gap in r²SCAN+rVV10 is usually too narrow, unless the bands are inverted, so it needn't be nearer the real one than the gap without."], "caution": "Some of these results are doubtful; see the notes after them.", "structure": {"cell": {"a": 7.664, "b": 3.89, "c": 10.045, "beta": 89.85}, "sites": [["Bi", "2e", 0.2114, 0.25, 0.0657], ["Ga", "2e", 0.4475, 0.25, 0.6215], ["Se", "2e", 0.01, 0.25, 0.8204], ["Se", "2e", 0.5048, 0.25, 0.8479], ["Se", "2e", 0.7086, 0.25, 0.4728]], "relaxed_in": "r²SCAN+rVV10", "starting_structure": "a calculated one from the Alexandria database"}, "values": {"sites": {"Bi": {"Vzz_1e21_V_per_m2": 11.6, "asymmetry": 0.07, "Vzz_axis": "at 79° to its shortest bond (to Se)", "isotope": "209Bi", "quadrupole_coupling_size_MHz": 119, "highest_NQR_line_MHz": 19.7}, "Ga": {"Vzz_1e21_V_per_m2": -5.77, "asymmetry": 0.31, "isotope": "69Ga", "quadrupole_coupling_size_MHz": 23.8, "highest_NQR_line_MHz": 12.1}, "Se1": {"Vzz_1e21_V_per_m2": -4.95, "asymmetry": 0.46}, "Se2": {"Vzz_1e21_V_per_m2": 20.8, "asymmetry": 0.55}, "Se3": {"Vzz_1e21_V_per_m2": 9.14, "asymmetry": 0.8}}}, "ground_state": {"method": "r²SCAN+rVV10", "program": "dft", "energy_above_hull_meV_per_atom": 102, "magnetic_order": "none"}, "notes_on_the_results": {"notes": ["By Löwdin's projections, Bi's p orbital along the axis of Vzz holds 0.75 electrons, and the two across it 0.78 each on average. These counts move charge from anions to cations, so they compare only between sites with like neighbours, and to about 0.03 electron. In our tests an imbalance of under 0.2 electron followed the gradient poorly.", "Where the asymmetry is near 1, Vzz's sign and axis say little.", "The remaining notes are on the crystal's structure and ground state.", "Another structure of this formula, one from Alexandria in space group Ama2, lies 67 meV per atom below the crystal."]}, "run_times": {"this_property": ["r²SCAN+rVV10 single point with electric field gradients (10 atoms, 120 k-points, 800 eV cutoff): 99 s on 4 vCPUs (AMD EPYC).", "r²SCAN+rVV10 single point (10 atoms, 120 k-points): 33 s on 4 vCPUs (AMD EPYC).", "Together these used 8.8 vCPU-minutes."]}}